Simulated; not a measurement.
{"formula": "In5Sn", "space_group": "R32", "property": "plasma frequency and Fermi velocity", "method": {"name": "r²SCAN", "program": "The DFT code and BoltzTraP2 26.3.1", "known_error": "In our tests on 28 metals, its plasma frequencies missed the measured ones by 13% in the median and were mostly too high, most of all in the magnets Fe and FeSn, at 1.7 and 2.6 times the measured."}, "notes": ["BoltzTraP2 interpolated the bands from 8672 irreducible k-points. The sums over the Fermi surface are at 300 K, without spin–orbit coupling. The plasma frequency is Drude's, unscreened. All electrons are taken to have one mean free path λ, which isn't calculated. Correlations that make electrons heavier are left out.", "The remaining notes are on the crystal's structure and ground state.", "r²SCAN puts grey tin, the reference for Sn, about 0.1 eV per atom too far below white tin, the metal (against the real difference in Mehl et al., arXiv:2010.07168). So a metal's formation energy can be about 0.1 eV too high for each Sn atom, as our fit to measured intermetallics also finds, with a wide scatter. That changes its energy above the hull only where elemental Sn is a competing phase."], "values": {"plasma_frequency_eV": 8.92, "rms_fermi_velocity_1e5_m_per_s": 13.1, "resistivity_times_mean_free_path_1e-16_ohm_m2": 8.39, "lowest_plasma_frequency_eV": 8.18, "highest_plasma_frequency_eV": 9.27, "resistivity_times_mean_free_path_along_best_axis_1e-16_ohm_m2": 7.99, "resistivity_times_mean_free_path_along_worst_axis_1e-16_ohm_m2": 9.34}, "structure": {"cell": {"a": 5.715, "c": 16.937}, "sites": [["In", "6c", 0, 0, 0.1721], ["In", "9d", 0.6682, 0, 0], ["Sn", "3b", 0, 0, 0.5]], "relaxed_in": "r²SCAN", "starting_structure": "a calculated one, made by putting other elements into a structure from the Materials Project or the Crystallography Open Database and relaxing it with the learned potential PET-OMat"}, "ground_state": {"method": "r²SCAN", "program": "dft", "energy_above_hull_meV_per_atom": 69, "magnetic_order": "none"}, "notes_on_the_results": {"notes": ["The plasma frequency is 9.27 eV in the ab plane and 8.18 along c, with a root mean square of 8.92. On their own k-mesh, these sums have 0.48 states per eV and atom at the Fermi level.", "The resistivity times λ is 7.99 × 10⁻¹⁶ Ω m² in the ab plane and 9.34 along c, with a harmonic mean of 8.39.", "The remaining notes are on the crystal's structure and ground state.", "Another structure of this formula, one from Alexandria in space group C2/m, lies 14 meV per atom below the crystal."]}, "run_times": {"this_property": ["r²SCAN single point with band energies, 2 runs (6 atoms, 320 k-points): 15 s (bands at 55 k-points) and 28 s (bands at 165 k-points) on 4 vCPUs (AMD EPYC).", "r²SCAN single point with band energies, 13 runs (6 atoms, 320 k-points): from 11 s (bands at 320 k-points) to 98 s (bands at 2,168 k-points) on 16 vCPUs (AMD EPYC), summing to 7.6 min.", "BoltzTraP2, band interpolation and Boltzmann transport, 5 runs (6 atoms): from 15 s (8 bands, 55 irreducible k-points) to 58 s (9 bands, 2,635 irreducible k-points) on 4 vCPUs (AMD EPYC), summing to 2.2 min.", "BoltzTraP2, band interpolation and Boltzmann transport (6 atoms, 9 bands, 8,672 irreducible k-points): 4.4 min on 32 vCPUs (AMD EPYC).", "Together these used 4.6 vCPU-hours."]}}